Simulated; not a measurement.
{"formula": "SrIn2Ga", "space_group": "Amm2", "property": "optical response and colour of a metal", "method": {"name": "r²SCAN", "program": "dft", "known_error": "In our tests on 21 metals, its reflectance near 633 nm missed the measured one by 4 percentage points in the median, but by 19 to 28 in copper, TiN and AuAl₂, and in an earlier test by 38 in VN."}, "notes": ["The spectrum is that of independent particles, without local fields or spin–orbit coupling. The free electrons' damping isn't calculated, but taken as 0.1 eV. The transitions between bands are smeared by 0.1 eV, and their lifetimes, which would smooth peaks and dips, are left out.", "A reflectance is a flat surface's at normal incidence, and the colour is that of its mirror reflection in daylight. They and ε are means over polarisations. The film is free-standing and has that mean ε, and the sunlight is AM1.5G. The sphere is far smaller than the wavelength, and a value for a range is a mean over photon energy. The dip is the lowest clear local minimum from 390 to 750 nm, and its place is only rough.", "The lowest plasmon is taken as the first energy at which ε₁ rises through zero with an ε₂ under 2, or under 5 if that zero is sharp. The strongest peak of energy loss can lie far higher. Over 8 eV ε₁ often grazes zero, so the plasmon can be many eV wide, and another zero could have counted. Its energy hasn't been tested against measurement."], "structure": {"cell": {"a": 7.397, "b": 4.841, "c": 11.905}, "sites": [["Sr", "2a", 0, 0, 0], ["Sr", "2b", 0.5, 0, 0.1767], ["In", "2a", 0, 0, 0.2869], ["In", "2b", 0.5, 0, 0.8797], ["In", "4c", 0.2983, 0, 0.4754], ["Ga", "4c", 0.1899, 0, 0.7063]], "relaxed_in": "r²SCAN", "starting_structure": "a calculated one from the Alexandria database"}, "values": {"unscreened_plasma_energy_of_free_electrons_eV": 4.03, "least_unscreened_plasma_energy_over_polarisations_eV": 3.61, "polarisation_of_plasmon_and_onset": "along c", "lowest_plasmon_eV": 11.5, "interband_onset_eV": null, "reflectance_percent": {"450 nm": 68, "550 nm": 66, "633 nm": 63, "650 nm": 63}, "permittivity_at_633_nm": {"ε1": -4.8, "ε2": 30}, "dip_in_reflectance": {"wavelength_nm": 740, "reflectance_percent": 59}, "interband_ε2": {"0.5 eV": 66, "0.75 eV": 54, "1 eV": 46, "1.25 eV": 35, "1.5 eV": 26, "2 eV": 30, "3 eV": 13, "5 eV": 3.4}, "plasmonic_quality_−ε1/ε2_at_633_nm": 0.16, "colour_CIELAB": {"L*": 85, "a*": -1, "b*": -2, "C*": 2}, "sunlight_absorbed_by_an_opaque_piece_percent": 34, "daylight_through_a_10_nm_film_percent": 15, "width_of_hyperbolic_range_eV": 0.0, "absorption_of_a_small_sphere_in_water_um2_per_um3": {"400 to 700 nm": 11, "700 to 1350 nm": 4.4}, "mean_interband_ε2_from_800_to_2500_nm": 44}, "ground_state": {"method": "r²SCAN", "program": "dft", "energy_above_hull_meV_per_atom": 102, "magnetic_order": "none"}, "notes_on_the_results": {"notes": ["The free electrons' plasma energy is 4.03 eV (4.0 along a, 3.6 along b and 4.4 along c). The plasmon is given for light polarised along c, where the crystal conducts best. With the transitions between bands, the lowest plasmon lies at 11.50 eV, where that polarisation's ε₁ rises through zero and ε₂, with the free electrons' part, is 0.22.", "For light polarised along c, the ε₂ of the transitions between bands is already over 1 at 0.3 eV, the lowest energy that is looked at, so no onset is given. A clear window, in which it stays under 1 just above the plasmon, is looked for only where the plasmon lies under 5 eV.", "At 633 nm, depending on the polarisation, it reflects 65% along a, 61% along b and 64% along c, a contrast of 4 points.", "The absorption of a small sphere of it in water has no strong, clear peak between 0.5 and 5 eV, but rises to 140 μm² per μm³ by 5 eV. The sphere's plasmon needs ε₁ near −3.5 and a small ε₂.", "From 1.36 eV to 1.91 eV, ε₁ is negative for one polarisation and positive for another, and that is the widest of several such stretches. But to count as hyperbolic it has to be larger in size than ε₂ in both, and no such range is 0.05 eV wide. Within that stretch it comes nearest at 1.64 eV, where ε is −4.7 + 26i along a, 5.1 + 28i along b and −2.3 + 26i along c."]}, "run_times": {"this_property": ["r²SCAN single point with independent-particle optics (8 atoms, 300 k-points, 119 bands, k·p interpolation between the k-points): 2.1 min on 4 vCPUs (AMD EPYC)."]}}